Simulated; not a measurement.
{"formula": "TaF5", "space_group": "Pnma", "property": "Bader charges", "method": {"name": "r²SCAN+rVV10, with Bader's analysis of the density", "program": "our DFT code", "known_error": "In our tests on over 100 crystals, our DFT code's and VASP's mean charges of an element differed by 0.01 e in the median, and by about 0.3 e at most, in perchlorates, where our DFT code's match a calculation with all the electrons."}, "notes": ["Sites are numbered by element in the order of the structure's list, and are given only where an element's atoms differ by 0.05 e or more.", "A Bader charge is not an oxidation state: in a salt it's usually smaller, and in an alloy it also counts how the atoms share the space.", "Our own script averages the atoms' charges, and gives any maximum of the density on a bond between two like atoms of a non-metal or metalloid to those atoms.", "The values leave out spin–orbit coupling.", "The remaining notes are on the crystal's structure and ground state.", "The gap of a halide in r²SCAN+rVV10 is typically 25 to 35% too narrow, by our tests."], "caution": "The crystal's structure or ground state is in some doubt; see the notes after the results.", "structure": {"cell": {"a": 5.331, "b": 8.671, "c": 8.018}, "sites": [["Ta", "4c", 0.2348, 0.25, 0.06], ["F", "4c", 0.0502, 0.25, 0.5305], ["F", "4c", 0.0564, 0.25, 0.8659], ["F", "4c", 0.425, 0.25, 0.2898], ["F", "8d", 0.2244, 0.0383, 0.1026]], "relaxed_in": "r²SCAN+rVV10", "starting_structure": "a guess, made by putting other elements into another crystal's structure, and relaxing or resizing it with learned potentials"}, "values": {"mean_charges_e": {"Ta": 3.26, "F": -0.65}, "charges_of_unlike_sites_e": {"F1": -0.61, "F2": -0.6, "F3": -0.74, "F4": -0.65}, "mean_basin_volumes_Å3": {"Ta": 9.0, "F": 16.0}}, "ground_state": {"method": "r²SCAN+rVV10", "program": "our DFT code", "energy_above_hull_meV_per_atom": 28, "magnetic_order": "none"}, "notes_on_the_results": {"notes": ["The basins leave out 4% of the cell, where the density is under 0.001 electrons per bohr³.", "The remaining notes are on the crystal's structure and ground state.", "The crystal lies 28 meV per atom above another structure of this formula, a measured one (COD 1528377) in space group C2/m."]}, "run_times": {"this_property": ["Our DFT code, r²SCAN+rVV10 single point with Bader charges (24 atoms, 120 k-points): 15 s on 16 vCPUs (AMD EPYC)."]}}